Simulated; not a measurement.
{"series": "Capture at the levels of Fe_Ga–P_N in wurtzite GaN", "what_changes": "the charge", "about": "These values are gathered from the members' own records, and the series may have further members that aren't given here. A pair of members is compared in the methods that have both. The methods disagree on it if two put it in opposite orders, each by more than any stated margin, and it's otherwise too close to tell if one is within that margin. Signs are counted likewise. A percentage is null where the mean size is within the margin. Agreement between methods doesn't show that they're right.", "quantities": [{"quantity": "the level above the valence band, in eV", "methods_and_checks": ["DFT, in supercells of 120 to 224 sites, with the screened hybrid HSE06, r²SCAN with 1/ε∞ of exact exchange (DD-r²SCAN), the middle-range hybrid HISS and plain r²SCAN. Each has its own band edges and its own curves, along the line between the two charges' minima. A small v is a vacancy. HSE06's levels passed their lab check, missing 55 measured ones, mostly in Si, Ge and GaN, by 0.13 eV on average (10% of the gap), while HISS's and r²SCAN's failed it. HSE06's differences within a host missed by 0.14 eV, nearly their own mean size, its only three in oxides were about 0.4 eV too shallow, and no gate oxide or silicon nitride was checked."], "members": [{"member": "(+1/0)", "HSE06": 0.93, "DD-r²SCAN": 1.08, "HISS": 1.06, "r²SCAN": 0.76}, {"member": "(0/-1)", "HSE06": 2.59, "DD-r²SCAN": 2.92, "HISS": 2.71, "r²SCAN": 2.26}], "agreement": {"margin": 0.03, "all methods": {"on_each_member's_sign": {"agree": 2, "disagree": 0}, "on_each_pair's_order": {"disagree": 0}}, "DD-r²SCAN against HSE06": {"on_each_member's_sign": {"agree": 2, "disagree": 0}, "on_each_pair's_order": {"disagree": 0}, "mean_difference": 0.24, "mean_absolute_difference_as_percent_of_the_mean_size": 13.6, "mean_absolute_difference_in_changes_between_members_as_percent_of_their_mean_size": 10.8}, "HISS against HSE06": {"on_each_member's_sign": {"agree": 2, "disagree": 0}, "on_each_pair's_order": {"disagree": 0}, "mean_difference": 0.125, "mean_absolute_difference_as_percent_of_the_mean_size": 7.1, "mean_absolute_difference_in_changes_between_members_as_percent_of_their_mean_size": 0.6}, "r²SCAN against HSE06": {"on_each_member's_sign": {"agree": 2, "disagree": 0}, "on_each_pair's_order": {"disagree": 0}, "mean_difference": -0.25, "mean_absolute_difference_as_percent_of_the_mean_size": 14.2, "mean_absolute_difference_in_changes_between_members_as_percent_of_their_mean_size": 9.6}}}, {"quantity": "the mean of the two charges' relaxation energies, in eV", "methods_and_checks": ["DFT, in supercells of 120 to 224 sites, with the screened hybrid HSE06, r²SCAN with 1/ε∞ of exact exchange (DD-r²SCAN), the middle-range hybrid HISS and plain r²SCAN. Each has its own band edges and its own curves, along the line between the two charges' minima. A small v is a vacancy. These missed their lab check: 20 in HSE06, mostly in GaN, were too large by 0.17 eV on average (53% of their mean), as an offset and not a factor, though changes within a host were good to 28%."], "members": [{"member": "(+1/0)", "HSE06": 0.44, "DD-r²SCAN": 0.43, "HISS": 0.47, "r²SCAN": 0.41}, {"member": "(0/-1)", "HSE06": 0.45, "DD-r²SCAN": 0.47, "HISS": 0.5, "r²SCAN": 0.4}], "agreement": {"margin": 0.03, "all methods": {"on_each_member's_sign": {"agree": 2, "disagree": 0}, "on_each_pair's_order": {"agree": 0, "disagree": 0}}, "DD-r²SCAN against HSE06": {"on_each_member's_sign": {"agree": 2, "disagree": 0}, "on_each_pair's_order": {"agree": 0, "disagree": 0}, "mean_difference": 0.005, "mean_absolute_difference_as_percent_of_the_mean_size": 3.4, "mean_absolute_difference_in_changes_between_members_as_percent_of_their_mean_size": null}, "HISS against HSE06": {"on_each_member's_sign": {"agree": 2, "disagree": 0}, "on_each_pair's_order": {"agree": 0, "disagree": 0}, "mean_difference": 0.04, "mean_absolute_difference_as_percent_of_the_mean_size": 9.0, "mean_absolute_difference_in_changes_between_members_as_percent_of_their_mean_size": null}, "r²SCAN against HSE06": {"on_each_member's_sign": {"agree": 2, "disagree": 0}, "on_each_pair's_order": {"agree": 0, "disagree": 0}, "mean_difference": -0.04, "mean_absolute_difference_as_percent_of_the_mean_size": 9.0, "mean_absolute_difference_in_changes_between_members_as_percent_of_their_mean_size": null}}}, {"quantity": "the classical barrier to capturing an electron, in eV, where the level is in the gap and the curves give one under 2.5", "methods_and_checks": ["DFT, in supercells of 120 to 224 sites, with the screened hybrid HSE06, r²SCAN with 1/ε∞ of exact exchange (DD-r²SCAN), the middle-range hybrid HISS and plain r²SCAN. Each has its own band edges and its own curves, along the line between the two charges' minima. A small v is a vacancy. These missed their lab check: half of 16 in HSE06 were 0.12 to 2.3 eV where the measured activation energy is under 0.09, so a high one doesn't show that the real capture is slow."], "members": [{"member": "(+1/0)"}, {"member": "(0/-1)", "note": "HSE06's, DD-r²SCAN's and HISS's rest on an extended curve.", "HSE06": 0.02, "DD-r²SCAN": 0.06, "r²SCAN": 0.06}]}, {"quantity": "the classical barrier to capturing a hole, in eV, where the level is in the gap and the curves give one under 2.5", "methods_and_checks": ["DFT, in supercells of 120 to 224 sites, with the screened hybrid HSE06, r²SCAN with 1/ε∞ of exact exchange (DD-r²SCAN), the middle-range hybrid HISS and plain r²SCAN. Each has its own band edges and its own curves, along the line between the two charges' minima. A small v is a vacancy. These missed their lab check: half of 16 in HSE06 were 0.12 to 2.3 eV where the measured activation energy is under 0.09, so a high one doesn't show that the real capture is slow."], "members": [{"member": "(+1/0)", "note": "DD-r²SCAN's rests on an extended curve.", "r²SCAN": 0.09}, {"member": "(0/-1)", "note": "HSE06's is over 2.5."}]}]}